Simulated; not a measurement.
{"formula": "LaYPd4Ge2", "space_group": "P-6m2", "property": "optical response and colour of a metal", "method": {"name": "r²SCAN", "program": "dft", "known_error": "In our tests on 21 metals, its reflectance near 633 nm missed the measured one by 4 percentage points in the median, but by 19 to 28 in copper, TiN and AuAl₂, and in an earlier test by 38 in VN."}, "notes": ["The spectrum is that of independent particles, without local fields or spin–orbit coupling. The free electrons' damping isn't calculated, but taken as 0.1 eV. The transitions between bands are smeared by 0.1 eV, and their lifetimes, which would smooth peaks and dips, are left out.", "A reflectance is a flat surface's at normal incidence, and the colour is that of its mirror reflection in daylight. They and ε are means over polarisations. The film is free-standing and has that mean ε, and the sunlight is AM1.5G. The sphere is far smaller than the wavelength, and a value for a range is a mean over photon energy. The dip is the lowest clear local minimum from 390 to 750 nm, and its place is only rough.", "r²SCAN misplaces the f levels of La, so the transitions from or to them are unreliable.", "The lowest plasmon is taken as the first energy at which ε₁ rises through zero with an ε₂ under 2, or under 5 if that zero is sharp. The strongest peak of energy loss can lie far higher. Over 8 eV ε₁ often grazes zero, so the plasmon can be many eV wide, and another zero could have counted. Its energy hasn't been tested against measurement."], "values": {"unscreened_plasma_energy_of_free_electrons_eV": 5.16, "least_unscreened_plasma_energy_over_polarisations_eV": 3.53, "polarisation_of_plasmon_and_onset": "across c", "lowest_plasmon_eV": 13.01, "interband_onset_eV": null, "reflectance_percent": {"450 nm": 34, "550 nm": 31, "633 nm": 39, "650 nm": 42}, "permittivity_at_633_nm": {"ε1": -0.43, "ε2": 7.1}, "dip_in_reflectance": {"wavelength_nm": 530, "reflectance_percent": 29}, "interband_ε2": {"0.5 eV": 41, "0.75 eV": 20, "1 eV": 14, "1.25 eV": 8.6, "1.5 eV": 6.7, "2 eV": 6.9, "3 eV": 8.8, "5 eV": 8.4}, "plasmonic_quality_−ε1/ε2_at_633_nm": 0.06, "colour_CIELAB": {"L*": 64, "a*": 8, "b*": -2, "C*": 8}, "sunlight_absorbed_by_an_opaque_piece_percent": 43, "daylight_through_a_10_nm_film_percent": 51, "width_of_hyperbolic_range_eV": 0.0, "absorption_of_a_small_sphere_in_water_um2_per_um3": {"400 to 700 nm": 21, "700 to 1350 nm": 9.4}, "mean_interband_ε2_from_800_to_2500_nm": 15}, "structure": {"cell": {"a": 4.389, "c": 9.373}, "sites": [["La", "1a", 0, 0, 0], ["Y", "1d", "1/3", "2/3", 0.5], ["Pd", "2g", 0, 0, 0.3325], ["Pd", "2h", "1/3", "2/3", 0.1886], ["Ge", "2i", "2/3", "1/3", 0.263]], "relaxed_in": "r²SCAN", "starting_structure": "a calculated one from the Open Quantum Materials Database"}, "ground_state": {"method": "r²SCAN", "program": "dft", "energy_above_hull_meV_per_atom": 98, "magnetic_order": "none"}, "notes_on_the_results": {"notes": ["The free electrons' plasma energy is 5.16 eV (5.8 across c and 3.5 along c). The plasmon is given for light polarised across c, where the crystal conducts best. That polarisation's ε₁ first rises through zero at 2.04 eV, but with an ε₂ of 5.6 that is too damped to count as a plasmon. The lowest zero that is sharp, or has little loss, is the plasmon at 13.01 eV.", "Up to 8 eV, the mean ε₂ of the transitions between bands has a local peak of 12 at 3.6 eV. For light polarised across c, the ε₂ of the transitions between bands is already over 1 at 0.3 eV, the lowest energy that is looked at, so no onset is given. A clear window, in which it stays under 1 just above the plasmon, is looked for only where the plasmon lies under 5 eV.", "At 633 nm, by axis, ε is −1.2 + 5.3i across c and 1.1 + 11i along c. Depending on the polarisation, it reflects 38% across c and 41% along c, a contrast of 3 points.", "Between 0.5 and 5 eV, a small sphere of it in water absorbs with its most prominent peak at 1.84 eV, where its cross-section for each volume is 31 μm² per μm³ and ε is −3.4 + 5.1i for the polarisation that absorbs most. By 5 eV that cross-section has risen further, to 55. The sphere's plasmon needs ε₁ near −3.5 and a small ε₂.", "From 6.82 eV to 7.49 eV, ε₁ is negative for one polarisation and positive for another, and that is the widest of several such stretches. But to count as hyperbolic it has to be larger in size than ε₂ in both, and no such range is 0.05 eV wide. Within that stretch it comes nearest at 7.06 eV, where ε is −0.96 + 4.4i across c and 1.1 + 4.8i along c."]}, "run_times": {"this_property": ["r²SCAN single point with independent-particle optics (8 atoms, 500 k-points, 145 bands, k·p interpolation between the k-points): 3.1 min on 4 vCPUs (Intel Xeon)."]}}